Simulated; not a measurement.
{"formula": "Zn3In2Ga4", "space_group": "Fmmm", "property": "relaxed structure and formation energy", "method": {"name": "r²SCAN", "program": "dft", "known_error": "On alloys and other crystals with few anions or none in our tests, it missed measured formation enthalpies by 0.05 eV per atom and volumes by 1.5% on average. Its competing phases and elements may have used any of our builds. Put on one zero, their energies agreed within 0.13 meV per atom in nine of ten, but about one magnetic run in fifty ended in another state."}, "notes": ["A learned potential took the relaxation's first steps, and DFT finished it. No distortion of lower symmetry was looked for, except any that an order of spins or orbitals brings, so the crystal may be unstable against one.", "The hull is built from a list of measured and predicted phases of these elements, in the same method. Most of those were relaxed by a learned potential and then loosely by DFT, which in a few left the potential's cell as it was.", "The states at the Fermi level are averaged over about 0.1 eV.", "A label such as Zn1 counts that element's sites, in the structure's order.", "The formation energy is relative to hcp Zn, tetragonal In and α-Ga.", "Our list of phases has no other structure of this formula, so none was compared."], "structure": {"cell": {"a": 4.84, "b": 11.873, "c": 11.969}, "sites": [["Zn", "4a", 0, 0, 0], ["Zn", "8e", 0.25, 0.25, 0], ["In", "8i", 0, 0, 0.3676], ["Ga", "16m", 0, 0.1624, 0.1803]], "relaxed_in": "r²SCAN", "before_relaxation": {"source": "a calculated one from the Alexandria database", "space_group": "Fmmm", "cell": {"a": 5.036, "b": 11.335, "c": 12.522}, "sites": [["Zn", "4a", 0, 0, 0], ["Zn", "8e", 0.25, 0.25, 0], ["In", "8i", 0, 0, 0.3723], ["Ga", "16m", 0, 0.1587, 0.1799]]}}, "values": {"formation_energy_eV_per_atom": 0.121, "energy_above_hull_meV_per_atom": 125, "cohesive_energy_eV_per_atom": 2.16, "band_gap_eV": 0.0, "states_at_fermi_level_per_eV_per_atom": 0.34, "unenhanced_sommerfeld_coefficient_mJ_per_K2_per_mol_of_atoms": 0.79, "density_g_per_cm3": 6.81, "volume_Å3_per_atom": 19.1, "magnetic_order": "none", "dimensions_of_bonding": 3, "is_polar": false, "nearest_neighbours_Å": {"Zn–Zn": 2.42, "Ga–Ga": 2.67, "Zn–In": 2.89}, "neighbours": {"Zn1": "4 In at 2.89 Å, 4 Ga at 2.89 Å and 4 Zn at 3.21 Å [distorted icosahedron]", "Zn2": "4 Zn (2 at 2.42 and 2 at 3.21 Å) and 4 Ga at 2.68 Å", "In": "2 Zn at 2.89 Å, 6 Ga (2 at 2.96 and 4 at 3.15 Å) and 1 In at 3.17 Å", "Ga": "5 Ga (1 at 2.67, 2 at 2.94 and 2 at 3.19 Å), 3 Zn (2 at 2.68 and 1 at 2.89 Å) and 3 In (1 at 2.96 and 2 at 3.15 Å)"}, "lowest_mixture_of_other_formulas": [{"formula": "Ga", "share_of_atoms": 0.444}, {"formula": "ZnIn2", "space_group": "Fm-3m", "share_of_atoms": 0.333, "formation_energy_eV_per_atom": -0.011, "structure_is_from": "Alexandria"}, {"formula": "Zn", "share_of_atoms": 0.222}], "energy_above_that_mixture_meV_per_atom": 125}, "notes_on_the_results": {"notes": ["No lower state came from starting with parallel spins."]}, "run_times": {"relaxation_and_ground_state": ["The learned potential PET-MAD, first guess at the structure, which DFT may not use (9 atoms): 14 s on 4 vCPUs (AMD EPYC).", "r²SCAN single point, 5 runs (9 atoms): from 10 s (48 k-points, spin-polarised) to 28 s (500 k-points) on 4 vCPUs, summing to 91 s.", "r²SCAN relaxation (9 atoms, 256 k-points, 11 steps): 16 s on 16 vCPUs (AMD EPYC).", "r²SCAN single point with band energies (9 atoms, 256 k-points, bands at 224 k-points): 13 s on 16 vCPUs (AMD EPYC).", "Together these used 15 vCPU-minutes."]}}